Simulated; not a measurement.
{"film": "amorphous In–Zn oxide (In:Zn = 2:1)", "defect": "one added H", "method": "Plane-wave PAW DFT in VASP 6.6.1, with the potentials In_d, Ga_d_GW, Zn, O and H, at 450 eV, in a periodic amorphous cell of about 72 metal atoms, made self-consistent at the one k-point (¼, ¼, ¼). Each run begins with a rough one in PBEsol, which in a charged cell gives a BRMIX warning, as it starts from neutral atoms. Every run is a single point at a structure that r²SCAN relaxed in our DFT code, in a cell that a learned potential had quenched. A defect's structure is a minimum from a search about one site. It needn't be the lowest there, nor its charge the stable one. The cell has one defect for about 100 O, and a uniform background cancels any charge. Its O are matched to the perfect film's by the least movement, which also names any vacant site, and a distance from the defect is from the nearest of that site and its H. r²SCAN and LAK are meta-GGAs, and HSE06 is a screened hybrid. A quadrupole coupling, as NMR sees it, is C_Q = eQV_zz/h, where V_zz is the largest principal value in size of the electric field gradient at the nucleus, with the atoms at rest and no spin. η is that tensor's asymmetry, from 0 to 1, and near 1 the sign of C_Q means little. Q is 2.85783 for ²H, −25.58 for ¹⁷O, 772 for ¹¹⁵In, 107 for ⁷¹Ga and 122 for ⁶⁷Zn, in mb (Pyykkö, Mol. Phys. 116, 1328, 2018), the last good to 8%. The cores are frozen, so their polarisation is left out. The atoms described are any H, any hydroxyl's O, the nearest metal to any H on metal and, where electrons are trapped, the nearby metal or pair of metals whose spheres gain most s electrons in r²SCAN. Beside an H, those must also match the metals that hold the electrons in our DFT code. If that leaves no O or no metal, the most changed one is added, which is that within 4 Å whose 1s level the defect moves most, up or down. In, Ga and Zn count as bonded to O within 2.65, 2.35 and 2.5 Å, and to H within 2.45, 2.2 and 2.25, and H to O within 1.3.", "film's_making": "The film is modelled by 8 cubic, periodic and stoichiometric cells of 168 atoms, with no surface and no hydrogen of their own. A learned potential cooled each from a melt, at 30 K/ps from 1,900 to 700 K, at no pressure. Most compositions were cooled more slowly, but those like this one then tend to crystallise. r²SCAN relaxed the cells to zero pressure, though a cube keeps a shear stress of about 1 GPa, and aged them: it put a vacancy (neutral, and +2) or a proton at each O, or a hydride beside each metal atom, relaxed, undid that and relaxed again, and kept any form that was over 0.04 eV lower with no O–O or metal–metal bond. A wider search can still find lower ones. A sputtered or ALD film isn't made so, and its structure may differ.", "known_errors": "Against PySCF's r²SCAN with all electrons in 11 small molecules, the gradients at In, Ga and Zn were on average 10 to 12% too small with the usual potentials, and 2 to 4% with semicore ones, which free the next s and p shells. With either they were about 4% too small at O, and 3% too large at H. In four cells of amorphous InGaZnO₄, semicore potentials raised In's by 10%, Ga's by 9% and Zn's by 4%. No value here is corrected for that. In five defects' cells with the usual potentials, a cutoff of 600 eV or four k-points moved an element's in r²SCAN by under 1% on average. No larger cell was tried, and no second code has repeated a film.", "lab_check": "Against seven measured couplings of Zn, Ga and O in crystalline oxides and hydroxides, r²SCAN's median miss was 20%, which misses our bar of 15%, LAK's 20% and HSE06's 18%. r²SCAN's were 20 to 26% too small at three Ga, 43% at the one Zn, and up to 17% too large at three O. With semicore potentials, which we tried afterwards, its median miss was 18%. We found none at In or H, or in a film.", "series": "Quadrupole couplings: added H atoms in amorphous In–Zn oxide (In:Zn = 2:1)", "cell": {"name": "cell 2, site 166", "atoms_with_no_defect": "In48 Zn24 O96", "side_Å": 13.0, "film's_density_g/cm³": 6.48}, "charge": "−1", "hydrogen_is": "H on metal", "atoms_within_4_Å_of_the_defect_or_described_below,_by_their_numbers_in_this_cell,_xyz_in_Å": "H 168: 0.00 0.00 0.00; Zn 65: -1.31 0.57 0.95; In 44: 0.71 0.01 -1.68; O 123: 1.42 1.32 1.53; O 79: 0.31 -2.10 -1.59; O 112: -2.53 -0.83 0.32; O 149: -1.59 2.43 0.53; O 158: -2.03 0.57 -2.09; O 143: 0.83 2.18 -1.89; O 166: -1.30 -0.30 2.72; O 150: 2.77 0.20 -1.20; Zn 69: 2.88 0.33 0.90; In 27: 1.24 -2.90 0.16; In 23: -2.39 -1.59 -1.59; In 33: -1.29 2.64 -1.65; O 140: -0.67 -3.05 1.28; In 11: 0.66 0.54 3.28; O 94: 3.02 -1.59 0.72; In 35: -2.40 -2.10 1.96; O 116: 1.32 -1.42 3.33; O 164: 0.58 0.17 -3.86", "about_this_form": ["This form came from a search for H on metal, which usually isn't the lowest at this charge: in r²SCAN a hydroxyl beside a metal–metal bond is often lower."], "nuclei": [{"nucleus": "²H of atom 168", "is": "an H on metal", "neighbours_(and_how_many_O_each_metal_has)": "Zn at 1.72 Å (3 O), In at 1.82 Å (4 O); nearest O at 2.47 and 2.65 Å", "C_Q_MHz": {"r²SCAN": 0.075, "LAK": 0.077, "HSE06": 0.078}, "η": {"r²SCAN": 0.19, "LAK": 0.19, "HSE06": 0.2}}, {"nucleus": "¹⁷O of atom 79", "is": "the most changed O within 4 Å", "neighbours_(and_how_many_O_each_metal_has)": "In at 2.14 Å (6 O), In at 2.15 Å (4 O), In at 2.22 Å (6 O)", "from_the_defect_Å": 2.65, "in_the_perfect_film": "In at 2.12 Å (5 O), In at 2.15 Å (6 O), In at 2.39 Å (6 O), In at 2.40 Å (6 O)", "moved_from_there_Å": 0.23, "in_the_perfect_film_in_r²SCAN": {"C_Q_MHz": 2.98, "η": 0.25}, "C_Q_MHz": {"r²SCAN": 4.1, "LAK": 3.79, "HSE06": 4.37}, "η": {"r²SCAN": 0.07, "LAK": 0.07, "HSE06": 0.08}}, {"nucleus": "⁶⁷Zn of atom 65", "is": "the nearest metal to an H on metal", "neighbours": "O at 1.92, 1.96 and 1.97 Å; H at 1.72 Å; nearest metal In at 3.05 Å", "from_the_defect_Å": 1.72, "in_the_perfect_film": "O at 1.91, 1.97, 2.04 and 2.07 Å; nearest metal In at 2.85 Å", "moved_from_there_Å": 1.11, "in_the_perfect_film_in_r²SCAN": {"C_Q_MHz": -27.2, "η": 0.98}, "C_Q_MHz": {"r²SCAN": -19.8, "LAK": -19.8, "HSE06": -20.6}, "η": {"r²SCAN": 0.66, "LAK": 0.66, "HSE06": 0.63}}], "other_atoms_within_4_Å": {"columns": "the atom (and its neighbours), its distance from the defect in Å, C_Q in MHz in the perfect film in r²SCAN, the same here in r²SCAN, LAK and HSE06, and η here in r²SCAN", "rows": ["In 44 (4 O and 1 H, was 5 O) 1.82 316 177 178 186 0.75", "O 123 (In2Zn) 2.47 2.63 3.39 3.18 3.60 0.20", "O 112 (In2Zn2) 2.68 -3.22 2.63 2.51 2.69 0.80", "O 149 (In2Zn2) 2.95 2.42 -1.67 -1.61 -1.70 0.95", "O 158 (In3Zn, was In4) 2.97 1.99 -1.61 -1.58 -1.60 0.95", "O 143 (In4) 3.00 -1.81 -2.74 -2.63 -2.87 0.54", "O 166 (In3Zn) 3.03 3.32 4.95 4.58 5.20 0.51", "O 150 (In3Zn) 3.03 2.76 2.72 2.56 2.92 0.87", "Zn 69 (4 O) 3.04 24.2 25.1 25.5 25.5 0.90", "In 27 (6 O) 3.16 159 174 172 183 0.90", "In 23 (5 O, was 6 O) 3.28 -184 -252 -250 -265 0.37", "In 33 (6 O) 3.37 186 199 197 210 0.70", "O 140 (In3Zn) 3.38 2.85 3.16 2.96 3.35 0.33", "In 11 (6 O) 3.39 278 276 275 289 0.56", "O 94 (In3Zn) 3.49 -1.59 -1.82 -1.78 -1.92 0.59", "In 35 (5 O) 3.75 213 273 270 288 0.62", "O 116 (In3) 3.85 2.65 2.60 2.35 2.82 0.66", "O 164 (In3Zn) 3.91 -1.79 1.72 1.70 -1.73 0.95"]}, "run_times": ["r²SCAN ground state, with core levels and field gradients, in VASP, 2 runs (168 to 169 atoms): 731 to 842 s each on 16 vCPUs (AMD EPYC).", "LAK ground state, with core levels and field gradients, in VASP (169 atoms): 522 s on 16 vCPUs (Intel Xeon).", "HSE06 ground state, with core levels and field gradients, in VASP (169 atoms): 3,018 s on 16 vCPUs (Intel Xeon)."]}